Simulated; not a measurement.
{"material": "amorphous In₁₆P₁₂Te₇₂", "nominal_atomic_percent": {"In": 16.0, "P": 12.0, "Te": 72.0}, "how_its_cells_were_made": "A learned potential (a NEP) cooled 6 melts of about 100 atoms (starting temperature 1200 K) at 0.7 K/ps, under 0.3 GPa, and another, PET-MAD, annealed them. VASP, in r²SCAN+rVV10 without spin, then relaxed each glass's atoms and volume at 0 K. The melts were cooled under a load, which was chosen to bring six trial glasses near their measured densities. So fast a quench leaves more disorder than a real glass has, and the composition may really crystallise or unmix.", "cell": "Number 5 of 6. One cell's values scatter about the glass's.", "atoms_in_the_cell": {"In": 16, "P": 12, "Te": 72}, "structure": {"method": "A learned potential's quench, last relaxed in r²SCAN+rVV10 by our DFT code.", "cubic_cell_side_angstrom": 15.258, "positions_angstrom": {"In": [[0.94, 9.06, 12.92], [7.78, 0.81, 7.91], [13.4, 14.09, 14.79], [11.43, 8.37, 4.16], [13.01, 6.82, 7.74], [1.14, 1.2, 12.38], [9.19, 7.54, 7.85], [10.08, 11.45, 13.74], [1.46, 12.75, 12.36], [5.19, 0.59, 2.31], [7.1, 12.23, 1.14], [11.62, 15.23, 8.44], [12.81, 10.9, 1.81], [4.11, 10.66, 15.23], [11.99, 8.94, 11.02], [10.35, 3.57, 7.59]], "P": [[3.62, 5.89, 7.33], [3.21, 7.2, 2.94], [1.53, 5.18, 7.23], [1.78, 7.34, 4.68], [4.83, 6.81, 4.4], [3.0, 5.05, 2.42], [4.56, 4.44, 5.96], [2.93, 4.02, 4.39], [0.63, 2.86, 14.27], [14.95, 1.29, 0.19], [3.58, 7.73, 6.02], [1.19, 5.21, 5.03]], "Te": [[6.94, 8.94, 13.1], [5.26, 11.61, 10.65], [8.86, 3.85, 13.81], [4.45, 3.63, 13.96], [7.13, 13.08, 5.05], [14.25, 3.09, 8.19], [12.31, 14.87, 3.39], [13.96, 8.67, 2.99], [10.92, 7.02, 14.98], [12.81, 4.49, 6.13], [3.35, 14.76, 12.13], [9.19, 1.71, 11.39], [2.39, 1.66, 2.88], [3.56, 11.68, 6.38], [4.95, 11.05, 2.7], [14.1, 1.13, 4.77], [12.06, 3.15, 0.99], [4.73, 7.92, 14.7], [13.39, 11.03, 9.76], [7.57, 11.85, 8.26], [2.23, 14.57, 8.88], [8.25, 14.13, 9.96], [7.34, 6.45, 11.92], [13.28, 12.43, 5.93], [8.55, 5.97, 0.55], [3.65, 13.55, 2.86], [4.83, 13.59, 8.61], [12.72, 5.88, 1.5], [7.94, 3.24, 9.46], [1.24, 10.52, 10.47], [5.83, 12.47, 13.97], [6.96, 9.2, 6.49], [6.82, 7.36, 9.36], [0.01, 5.57, 11.59], [12.05, 2.41, 9.86], [6.21, 2.78, 3.79], [0.51, 7.35, 8.06], [13.8, 3.95, 13.39], [3.89, 9.35, 10.11], [14.34, 13.3, 2.21], [11.04, 12.84, 9.75], [9.41, 10.03, 11.47], [15.08, 10.51, 6.64], [14.63, 2.79, 2.22], [8.01, 14.36, 2.71], [5.46, 4.65, 1.85], [2.52, 6.78, 13.15], [10.18, 10.76, 3.0], [10.9, 15.02, 0.32], [1.68, 10.59, 4.56], [1.34, 11.16, 14.82], [8.06, 1.97, 0.31], [11.25, 6.4, 9.91], [6.84, 8.25, 3.9], [2.12, 14.01, 6.11], [5.53, 0.56, 6.26], [14.37, 14.41, 12.11], [10.08, 1.05, 6.26], [13.71, 7.79, 12.99], [10.62, 5.68, 3.9], [8.75, 9.96, 0.64], [9.55, 12.55, 6.38], [9.3, 14.1, 13.53], [8.7, 5.37, 6.04], [3.81, 2.5, 7.44], [5.54, 1.12, 14.63], [14.13, 14.74, 7.22], [4.31, 3.37, 11.22], [11.43, 9.06, 6.89], [1.62, 3.25, 10.4], [1.73, 15.19, 0.67], [12.81, 11.19, 14.26]]}}, "density": {"method": "The volume that VASP's r²SCAN+rVV10 gave after the learned potential's quench.", "known_error": "It was about 4% under the measured density in 32 chalcogenide glasses and films.", "g_per_cm3": 5.33}, "thermal_conductivity": {"method": "Calculated by the harmonic theory of Allen and Feldman, in r²SCAN+rVV10 without spin, by our plane-wave PAW DFT code. That relaxed the cell's atoms again at its volume, to 0.003 eV/Å, and found its force constants by perturbation theory, at 300 eV and Γ. They were interpolated to 4×4×4 wavevectors, with the long-ranged forces of the Born charges. A mode's diffusivity sums its couplings to the others by the heat flux, and we gave that sum's delta function a Gaussian's standard deviation of 0.3 meV, which is four spacings of the lower half of the modes. The modes have Bose–Einstein statistics, and the structure is frozen at every temperature. Anharmonicity, the long free paths of sound waves, any electrons' heat and a film's interfaces are left out.", "known_error": "It usually reads low, and it failed its check on changes. For about 35 chalcogenide glasses and films at room temperature, it gave a median of about 0.75 of the measured value, and 0.6 to 1.15 for eight in ten. Most bulk selenides read about 0.7, as did Ge₂Sb₂Te₅, the best-measured film, while one laboratory's films and two Te-rich glasses mostly read high. It followed the changes among bulk Ge–Ga–Se glasses, but among like tellurides it did worse than assuming none. Other temperatures are unchecked, and many such glasses soften or crystallise below 600 K.", "cautions": ["Some of these results are doubtful; see the notes after them."], "at_300_k_w_per_m_k": 0.128, "along_x_y_and_z_at_300_k_w_per_m_k": [0.142, 0.134, 0.108], "by_temperature_w_per_m_k": {"100 K": 0.121, "150 K": 0.125, "200 K": 0.127, "250 K": 0.128, "300 K": 0.128, "400 K": 0.129, "500 K": 0.129, "600 K": 0.129}, "notes_on_the_results": {"cautions": ["In this cell, some interpolated modes away from Γ are imaginary, and are left out."]}}, "dielectric_response": {"method": "Perturbation theory in r²SCAN+rVV10 by our DFT code, on one shifted k-point, with the ions' part from the harmonic modes at Γ. One soft mode can dominate that part in a cell.", "known_error": "These weren't checked against measurements, and defect levels in a quenched cell's gap can inflate them. In 99 chalcogenide cells the electronic constant was a median 6% above that of a method in VASP, and the static one 9%. In this cell, the program warned that the k-points may be too few for this response.", "electronic_dielectric_constant": 14.6, "static_dielectric_constant": 28.6, "mean_born_charges_e": {"In": 2.78, "P": 0.02, "Te": -0.62}}, "run_times": ["r²SCAN+rVV10 relaxation, perturbation theory with a field and Allen–Feldman sums in our DFT code (100 atoms): 2,835 s on 16 vCPUs (AMD EPYC)."]}